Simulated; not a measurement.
{"formula": "Ac4O2S3F2", "space_group": "P-3m1", "property": "refractive index and optical absorption", "method": {"name": "r²SCAN by independent particles, moved to HSE06's gap, without excitons, local fields, phonons or spin–orbit coupling", "program": "dft", "known_error": "In our tests on 54 crystals with direct gaps over 1.2 eV, it missed the refractive index measured below the gap by 3% on average, while Abbe numbers were about a quarter too high, and absorption near the edge was often only half the measured."}, "notes": ["The onsets share the error of HSE06's gap. In our tests on 150 semiconductors to which it gave 1 to 4 eV, HSE06 missed the measured gap by 0.3 eV on average, and was up to about 1 eV too narrow in ionic ones.", "The remaining notes are on the crystal's structure and ground state.", "The gap in r²SCAN is typically 20 to 30% too narrow, by our tests.", "With spin–orbit coupling a gap in r²SCAN is usually too narrow, so it needn't be nearer the real one than the gap without."], "caution": "Some of these results are doubtful; see the notes after them.", "values": {"refractive_index_at_long_wavelengths": 2.12, "electronic_permittivity": 4.49, "refractive_index_at_589_nm": 2.18, "refractive_index_at_589_nm_by_polarisation": {"across c": 2.17, "along c": 2.2}, "birefringence_at_long_wavelengths": 0.028, "birefringence_at_589_nm": 0.031, "abbe_number": 26, "onset_of_direct_absorption_at_1_per_μm_eV": 3.97, "onset_above_band_gap_eV": 0.06, "onset_of_direct_absorption_at_10_per_μm_eV": 4.79, "direct_absorption_at_589_nm_per_μm": 0, "efficiency_of_an_ideal_solar_cell_0.5_μm_thick_by_direct_absorption_percent": 0.0}, "structure": {"cell": {"a": 4.284, "c": 15.135}, "sites": [["Ac", "2d", "1/3", "2/3", 0.1329], ["Ac", "2d", "1/3", "2/3", 0.6034], ["O", "2d", "1/3", "2/3", 0.4403], ["S", "1a", 0, 0, 0], ["S", "2c", 0, 0, 0.266], ["F", "2d", "1/3", "2/3", 0.8665]], "relaxed_in": "r²SCAN", "starting_structure": "a calculated one from the Alexandria database"}, "ground_state": {"method": "r²SCAN", "program": "dft", "energy_above_hull_meV_per_atom": 11, "magnetic_order": "none"}, "notes_on_the_results": {"notes": ["Every transition is moved up by 0.61 eV, which makes the least direct gap 3.94 eV, as in HSE06. The band gap in HSE06 is 3.91 eV, and without phonons nothing is absorbed between the two.", "The transition across r²SCAN's least direct gap, at Γ, is allowed: its Kane energy 2|p|²/m is 1.46 eV, as a mean over polarisations (1.3 across c and 1.9 along c). That is summed over the 3 transitions within about 0.03 eV of the lowest.", "Up to 11 eV, the mean ε₂, smoothed by 0.1 eV, has a peak of 9.7 at 7.3 eV.", "Spin–orbit coupling, which is left out, narrows the least direct gap by 0.11 eV, and may move the onsets by as much."]}, "run_times": {"this_property": ["HSE06 single point with band energies (11 atoms, 36 k-points, bands at 4 k-points): 41 s on 16 vCPUs (Intel Xeon).", "r²SCAN single point with independent-particle optics, 2 runs (11 atoms, 98 k-points): 23 s (1 k-point for the optics, 70 empty bands) and 18 min (94 empty bands, k·p interpolation between the k-points) on 4 vCPUs (Intel Xeon).", "Together these used 84 vCPU-minutes."]}}